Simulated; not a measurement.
{"formula": "YCoZn4", "space_group": "Pmma", "property": "plasma frequency and Fermi velocity", "method": {"name": "r²SCAN", "program": "The DFT code and BoltzTraP2 26.3.1", "known_error": "In our tests on 28 metals, its plasma frequencies missed the measured ones by 13% in the median and were mostly too high, most of all in the magnets Fe and FeSn, at 1.7 and 2.6 times the measured."}, "notes": ["BoltzTraP2 interpolated the bands from 8717 irreducible k-points. The sums over the Fermi surface are at 300 K, without spin–orbit coupling. The plasma frequency is Drude's, unscreened. All electrons are taken to have one mean free path λ, which isn't calculated. Correlations that make electrons heavier are left out.", "These are the figures of the magnetic order that is given, and can change much with that order.", "The remaining notes are on the crystal's structure and ground state.", "r²SCAN puts the magnetic metals Cr, Fe and Co too low in energy beside many of their compounds, so one that has been made can seem unstable, most of all where that element is among its competing phases."], "caution": "The crystal's structure or ground state is in some doubt; see the notes after the results.", "values": {"plasma_frequency_eV": 2.57, "rms_fermi_velocity_1e5_m_per_s": 2.94, "resistivity_times_mean_free_path_1e-16_ohm_m2": 24.0, "lowest_plasma_frequency_eV": 1.98, "highest_plasma_frequency_eV": 3.2, "resistivity_times_mean_free_path_along_best_axis_1e-16_ohm_m2": 16.8, "resistivity_times_mean_free_path_along_worst_axis_1e-16_ohm_m2": 35.1}, "structure": {"cell": {"a": 7.382, "b": 3.937, "c": 6.697}, "sites": [["Y", "2e", 0.25, 0, 0.3895], ["Co", "2e", 0.25, 0, 0.7859], ["Zn", "2a", 0, 0, 0], ["Zn", "2f", 0.25, 0.5, 0.0404], ["Zn", "4j", 0.063, 0.5, 0.6963]], "relaxed_in": "r²SCAN", "starting_structure": "a calculated one from the Alexandria database"}, "ground_state": {"method": "r²SCAN", "program": "dft", "energy_above_hull_meV_per_atom": 100, "magnetic_order": "antiferromagnetic"}, "notes_on_the_results": {"notes": ["The plasma frequency is 3.20 eV along b, 2.38 along a and 1.98 along c, with a root mean square of 2.57. On their own k-mesh, these sums have 0.47 states per eV and atom at the Fermi level.", "The resistivity times λ is 16.8 × 10⁻¹⁶ Ω m² along b, 27.1 along a and 35.1 along c, with a harmonic mean of 24.0.", "The remaining notes are on the crystal's structure and ground state.", "Only some starts reach its moments, and DFT often gives such a metal moments that the real one lacks, so this one's may not be real."]}, "run_times": {"this_property": ["r²SCAN single point with band energies, 35 runs (24 atoms, 240 k-points, spin-polarised): from 56 s (bands at 60 k-points) to 4.2 min (bands at 513 k-points) on 16 vCPUs, summing to 1.8 h.", "BoltzTraP2, band interpolation and Boltzmann transport, 5 runs (24 atoms, 22 bands): from 3 s (60 irreducible k-points) to 64 s (3,157 irreducible k-points) on 4 vCPUs (AMD EPYC), summing to 86 s.", "BoltzTraP2, band interpolation and Boltzmann transport (24 atoms, 22 bands, 8,717 irreducible k-points): 3.6 min on 32 vCPUs (Intel Xeon).", "Together these used 31 vCPU-hours."]}}